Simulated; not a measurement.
{"property": "how strain changes a hop's barrier", "host": "α-Al2O3", "formula": "Al2O3", "defect": "an interstitial Pd", "symbol": "Pd_i", "method": "Plane-wave PAW DFT, in a supercell of 190 sites with one k-point away from Γ, Gaussian smearing of 0.01 eV and no symmetry, at 0 K and without vibrations, dispersion or spin–orbit coupling. The starts are the lowest form and the highest saddle of the lowest path for long-range travel that a search with elastic bands had found in r²SCAN, without strain and with an older build. r²SCAN relaxed the atoms to 0.005 eV/Å without strain, and to 0.01 at each strain of the series. The saddle, to twice those forces, came from a minimum-mode search that tested its curvature and order once but not its ends, and was mostly followed by relaxations across that mode and our own Newton steps along it. HSE06 and PBEsol each moved the atoms again, without strain. Each method has its own lattice and elastic constants, and its cutoff's middle is 570 eV in r²SCAN, 510 eV in HSE06 and 510 eV in PBEsol. Each relaxed cell was searched for lower electronic states. A strained one starts from the unstrained structure and magnetic order, so another form may come lower under strain. Dipoles come from the stress less the perfect supercell's, averaged over the defect's own symmetry.", "known_error": "This kind missed its check against measurements. The main methods missed five measured migration volumes, all small, by 93% of their mean size on average. Only one was in a host with a gap, germanium, where r²SCAN has the right sign but over twice the size. No saddle's anisotropy was checked. A migration volume can depend on the supercell's size, mostly in oxides and Ge. In r²SCAN a larger supercell changed 13 of 77 migration volumes by over 10% and 0.5 Å³, with a median of 19% among those. Ten of them were among the 32 in oxides, and two among the five in Ge.", "definitions": "Strain and stress are positive in tension. The conventional cell's a lies along x and its b in the plane of x and y, and tensors are listed as xx, yy, zz, yz, xz and xy. The elastic dipole is minus the formation energy's slope in the strain, with the atoms' chemical potentials fixed. The relaxation volume is that energy's slope in the pressure, where 1 Å³ is 6.24 meV/GPa. It's the crystal's change of volume at a fixed number of sites. An atom's listed neighbours are only its nearest, and may leave out bonds that are over about a tenth longer. The barrier is the saddle's energy over the lowest form's, which needn't lie beside it, and leaves out the defect's formation. The migration dipole is the saddle's less the mean over the lowest form's orientations, and a positive migration volume means that pressure raises the barrier. Under biaxial strain the crystal is a film on the named plane with a free face, and under uniaxial stress a bar along the named direction with free sides, both by linear elasticity. Slopes are for the printed orientation under each equivalent plane or direction. The series takes at each sign the one that lowers the energy most, as if the defect could turn, and does so for the form and the saddle separately, so it gives the easiest copy of this hop, which needn't be enough for long-range travel. The barrier's slopes hold only while a strain splits the lowest form's orientations by less than kT.", "notes": ["This charge needn't be the stable one at a given Fermi level.", "Without strain, one such path runs only within one plane, or any equivalent one, and the search found none as low that spreads further."], "host_crystal": {"space_group": "R-3c", "a_b_c_Å": {"r²SCAN": [4.759, 4.759, 12.996], "HSE06": [4.753, 4.753, 12.98], "PBEsol": [4.774, 4.774, 13.014]}, "volume_per_atom_Å3": {"r²SCAN": 8.5, "HSE06": 8.46, "PBEsol": 8.56}, "bulk_modulus_GPa": {"r²SCAN": 255, "HSE06": 258, "PBEsol": 242}, "elastic_constants_in_r²SCAN_GPa": {"C11": 499, "C12": 162, "C13": 119, "C14": 22, "C24": -22, "C33": 503, "C44": 150, "C56": 22, "C66": 168}, "band_gap_eV": {"r²SCAN": 7.15, "HSE06": 8.17, "PBEsol": 6.04}, "gap_under_pressure_meV_per_GPa": {"r²SCAN": 49.6, "HSE06": 51.3, "PBEsol": 49.4}}, "lowest_form": {"charge": 0, "net_spin_μB": 0, "structure_in_r²SCAN": {"point_group_within_0.1_Å": "1", "in_words": "One Pd lies between the sites, with 3 O at 2.08 to 2.14 Å, 4 Al at 2.21 to 2.42 Å, 2 O at 2.44 to 2.46 Å and 1 Al at 2.84 Å. One O has 3 Al at 1.82 to 1.96 Å and 1 Pd at 2.08 Å, and lies 0.56 Å from a site of O, which in the perfect crystal has 4 neighbours at a mean 1.91 Å. The host's other largest moves are O by 0.44 Å, O by 0.38 Å and Al by 0.32 Å.", "nearest_atoms_Å": ["O 0.62 -0.08 0.83", "Pd -0.62 0.08 -0.83", "Al 1.17 1.39 1.75", "Al 1.26 -1.37 -0.35", "Al -1.25 0.01 1.40", "O -0.36 1.85 -1.89", "O -0.43 -1.62 -2.11", "Al -1.38 -0.09 -2.91", "Al 1.26 1.53 -1.02", "O -2.19 1.47 0.41", "O -2.02 -1.50 0.43", "Al -1.20 2.84 -0.49"]}, "Bader_charges_and_volumes_in_r²SCAN": "Pd -0.36 e and 14.1 Å³; O -1.60 e and 10.5 Å³; the perfect host's Al +2.60 e and 3.1 Å³; the perfect host's O -1.73 e and 12.1 Å³", "elastic_dipole_eV": {"r²SCAN": [29.1, 29.2, 31.9, -0.2, 4.1, 3.0], "HSE06": [28.5, 28.7, 31.6, -0.2, 4.1, 3.0], "PBEsol": [27.3, 25.6, 30.0, -0.8, 3.4, 2.0]}, "relaxation_volume_Å3": {"r²SCAN": 18.9, "HSE06": 18.4, "PBEsol": 18.4}}, "saddle": {"charge": 0, "net_spin_μB": 0, "structure_in_r²SCAN": {"point_group_within_0.1_Å": "1", "in_words": "One Pd has 5 O at 2.02 to 2.37 Å and 3 Al at 2.28 to 2.33 Å, and lies 0.79 Å from a site of Al, which in the perfect crystal has 6 neighbours at a mean 1.91 Å. One Al lies between the sites, with 6 O at 1.83 to 2.08 Å, 1 Pd at 2.28 Å and 1 Al at 2.46 Å. One O lies between the sites, with 2 Al at 1.73 to 1.78 Å and 1 Pd at 2.02 Å. A site of O, which in the perfect crystal has 4 neighbours at a mean 1.91 Å, is empty, with 1 Pd at 1.23 Å and 3 Al at 1.91 to 2.08 Å from its middle. The host's other largest moves are O by 0.41 Å, O by 0.36 Å and O by 0.32 Å.", "nearest_atoms_Å": ["O 0.63 0.87 1.34", "Al -0.63 -0.86 -2.17", "Pd -0.13 -0.46 0.02", "Al -0.58 2.03 1.72", "Al 1.89 0.69 0.10", "O 1.14 -0.80 -1.69", "O -1.39 -2.38 -1.48", "O -1.58 0.63 -1.52", "O -2.13 -0.89 -3.47", "O 0.20 -2.15 -3.53", "O 0.10 0.56 -3.49", "Al -0.66 -0.86 2.21", "O 0.12 -2.37 1.09", "O 0.91 2.14 3.21", "O -2.23 -0.81 0.99", "Al -0.59 -0.81 -4.62"]}, "Bader_charges_and_volumes_in_r²SCAN": "Pd -0.26 e and 14.9 Å³; Al +2.57 e and 3.0 Å³; O -1.57 e and 10.7 Å³", "elastic_dipole_eV": {"r²SCAN": [30.4, 35.1, 45.5, 4.2, 0.4, 3.9], "HSE06": [29.6, 33.9, 46.3, 4.4, 0.7, 3.2], "PBEsol": [28.7, 32.9, 41.5, 3.5, 0.0, 4.0]}, "relaxation_volume_Å3": {"r²SCAN": 23.4, "HSE06": 23.0, "PBEsol": 23.0}}, "hop": {"largest_moves_between_its_ends": "Pd by (2.4, -3.0, 0.0) Å", "barrier_eV": {"r²SCAN": 1.6, "HSE06": 1.56, "PBEsol": 1.61}, "migration_dipole_eV": {"r²SCAN": [1.3, 6.0, 13.6, 4.2, 0.4, 3.9], "HSE06": [1.1, 5.4, 14.8, 4.4, 0.7, 3.2], "PBEsol": [2.3, 6.5, 11.5, 3.5, 0.0, 4.0]}, "migration_volume_Å3": {"r²SCAN": 4.5, "HSE06": 4.6, "PBEsol": 4.6}, "slopes_of_the_barrier": {"meV_per_%_of_biaxial_strain": {"(0 0 1)": {"r²SCAN": -8, "HSE06": 7, "PBEsol": -30}}, "meV_per_%_of_strain_under_uniaxial_stress": {"[1 0 0]": {"r²SCAN": 36, "HSE06": 39, "PBEsol": 23}, "[0 1 0]": {"r²SCAN": 20, "HSE06": 19, "PBEsol": 18}, "[1 1 0]": {"r²SCAN": -65, "HSE06": -51, "PBEsol": -72}}}, "classical_rates_with_an_assumed_prefactor_of_1e13_per_s": {"at_400_°C": {"log10_of_hops_per_s": {"r²SCAN": 1.0, "HSE06": 1.3, "PBEsol": 0.9}, "factor_at_1_GPa_of_pressure": {"r²SCAN": 0.62, "HSE06": 0.61, "PBEsol": 0.61}, "range_of_the_methods_in_decades": 0.4}, "at_1000_°C": {"log10_of_hops_per_s": {"r²SCAN": 6.7, "HSE06": 6.8, "PBEsol": 6.6}, "factor_at_1_GPa_of_pressure": {"r²SCAN": 0.77, "HSE06": 0.77, "PBEsol": 0.77}, "range_of_the_methods_in_decades": 0.2}}}, "agreement_of_the_methods": "Each of the defect's volumes and slopes has 3 methods. Of the 7 that aren't close to zero, they differ on the sign of 1 (the biaxial slope for the barrier on (0 0 1)), and their range is a median 14% of the largest size.", "series_in_r²SCAN": {"hydrostatic_pressure": {"volume_change_%": [-1.5, 0.0, 1.5], "pressure_GPa": [3.96, 0.0, -3.71], "lowest_form": {"change_in_formation_energy_meV": [456, 0, -447], "mean_distance_from_Pd_to_its_3_nearest_O_Å": [2.094, 2.1, 2.105]}, "saddle": {"change_in_formation_energy_meV": [567, 0, -552], "mean_distance_from_Pd_to_its_3_nearest_O_Å": [2.109, 2.126, 2.146]}, "barrier_eV": [1.708, 1.596, 1.492]}, "biaxial_strain_on_(0 0 1)": {"strain_%": [-2.0, -1.0, 0.0, 1.0, 2.0], "stress_GPa": [-12.97, -6.27, 0.0, 5.85, 11.31], "volume_change_per_unit_strain": 1.53, "lowest_form": {"change_in_formation_energy_meV": [785, 408, 0, -440, -889], "mean_distance_from_Pd_to_its_3_nearest_O_Å": [2.097, 2.1, 2.1, 2.104, 2.109]}, "saddle": {"change_in_formation_energy_meV": [779, 405, 0, -454, -914], "mean_distance_from_Pd_to_its_3_nearest_O_Å": [2.125, 2.128, 2.126, 2.143, 2.162]}, "barrier_eV": [1.591, 1.594, 1.596, 1.582, 1.572]}, "uniaxial_stress_along_[1 0 0]_unless_another_is_named": {"strain_%": [-1.0, 0.0, 1.0], "stress_GPa": [-4.31, 0.0, 4.23], "volume_change_per_unit_strain": 0.54, "lowest_form": {"direction": ["[0 1 0]", null, "[1 1 0]"], "change_in_formation_energy_meV": [124, 0, -194], "mean_distance_from_Pd_to_its_3_nearest_O_Å": [2.097, 2.1, 2.102]}, "saddle": {"direction": ["[1 0 0]", null, "[1 1 0]"], "change_in_formation_energy_meV": [112, 0, -236], "mean_distance_from_Pd_to_its_3_nearest_O_Å": [2.129, 2.126, 2.136]}, "barrier_eV": [1.584, 1.596, 1.554]}}, "run_times": ["r²SCAN relaxation and search for lower states of the perfect supercell, in the DFT code (190 atoms): 118 s on 8 vCPUs (AMD EPYC).", "r²SCAN relaxation and search for lower states, in the DFT code (191 atoms): 211 s on 8 vCPUs (AMD EPYC).", "r²SCAN relaxations and searches for lower states under strain of the perfect supercell, in the DFT code, 5 runs (190 atoms): 191 to 291 s each on 8 vCPUs (AMD EPYC).", "r²SCAN relaxations and searches for lower states under strain, in the DFT code (191 atoms): 5,100 s on 8 vCPUs (Intel Xeon).", "r²SCAN saddle search and search for lower states, in the DFT code (191 atoms): 715 s on 8 vCPUs (Intel Xeon).", "r²SCAN saddle searches and searches for lower states under strain, in the DFT code (191 atoms): 2,173 s on 8 vCPUs (Intel Xeon).", "HSE06 relaxation and search for lower states of the perfect supercell, in the DFT code (190 atoms): 35 s on one H200.", "HSE06 relaxation and search for lower states, in the DFT code (191 atoms): 34 s on one H100.", "HSE06 saddle search and search for lower states, in the DFT code (191 atoms): 33 s on one H100.", "PBEsol relaxation and search for lower states of the perfect supercell, in the DFT code (190 atoms): 55 s on 8 vCPUs (AMD EPYC).", "PBEsol relaxation and search for lower states, in the DFT code (191 atoms): 65 s on 8 vCPUs (AMD EPYC).", "PBEsol saddle search and search for lower states, in the DFT code (191 atoms): 125 s on 8 vCPUs (Intel Xeon)."]}